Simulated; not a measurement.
{"formula": "ZrNiCu", "space_group": "I4mm", "property": "Bader charges", "method": {"name": "r²SCAN, with Bader's analysis of the density", "program": "our DFT code", "known_error": "In our tests on over 100 crystals, our DFT code's and VASP's mean charges of an element differed by 0.01 e in the median, and by about 0.3 e at most, in perchlorates, where our DFT code's match a calculation with all the electrons."}, "notes": ["A Bader charge is not an oxidation state: in a salt it's usually smaller, and in an alloy it also counts how the atoms share the space.", "Our own script averages the atoms' charges, and gives any maximum of the density on a bond between two like atoms of a non-metal or metalloid to those atoms.", "Electrons between the atoms, as in an electride, count as an atom's unless the density has a maximum there."], "values": {"mean_charges_e": {"Zr": 1.51, "Ni": -0.86, "Cu": -0.65}, "mean_basin_volumes_Å3": {"Zr": 13.4, "Ni": 15.6, "Cu": 15.2}}, "structure": {"cell": {"a": 3.301, "c": 8.128}, "sites": [["Zr", "2a", 0, 0, 0], ["Ni", "2a", 0, 0, 0.3375], ["Cu", "2a", 0, 0, 0.6765]], "relaxed_in": "r²SCAN", "starting_structure": "a calculated one from the Alexandria database"}, "ground_state": {"method": "r²SCAN", "program": "our DFT code", "energy_above_hull_meV_per_atom": 72, "magnetic_order": "none"}, "notes_on_the_results": {"notes": ["The remaining notes are on the crystal's structure and ground state.", "The crystal lies 72 meV per atom above another structure of this formula, one built by analogy with a form of ZrCoCu, in space group Cmcm."]}, "run_times": {"this_property": ["Our DFT code, r²SCAN single point with Bader charges (3 atoms, 4,800 k-points): 47 s on 4 vCPUs (Intel Xeon)."]}}